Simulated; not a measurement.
{"material": "amorphous Sc₀.₆Y₀.₄O₁.₅ on GaN", "family": "amorphous insulators on GaN and silicon carbide", "design": {"channel": "GaN", "host": "Sc", "guest": "Y", "share": 0.4, "nitrogen": 0}, "what": "one cell of amorphous Sc₀.₆Y₀.₄O₁.₅", "formula": "Sc24Y16O60", "method": "Quenched from the melt with the learned potential PET-MAD, which also gave the vibrations, and relaxed with its cell in r²SCAN (our DFT code). The gap with vibrations is from one snapshot, so its difference from the gap at rest is noisy. A gap is at Γ. It passes over one filled level for every 20 anions, and up to as many empty ones that are spread over fewer than ten atoms. The optical permittivity is from r²SCAN in VASP.", "check_against_measurements": {"summary": "Barriers for holes were compared with 18 photoemission values from three groups, mostly of simple oxides on GaN. A change of insulator within one group's values was 0.63 eV off, against 1.03 eV for predicting no change, but among the metal oxides alone it was hardly better than predicting no change. Barriers for electrons failed the same check (1.6 eV off, no better than no change), and oxynitrides, the interface's own dipole and the other properties are unchecked.", "properties": {"barrier for holes": {"bar": "missed, with an error in a change of 0.63 eV, where 0.5 was allowed and predicting no change gives 1.03", "least_change_taken_as_resolved": "0.65 eV"}}, "failed": {"barrier for electrons": "an error in a change of 1.63 eV, against a bar of 0.50 and 1.60 for predicting no change"}}, "known_limit": "Against 12 measured cases on GaN and SiC, ten of this method's conduction edges were within about 0.8 eV, as often high as low. MgO's was about 3 eV too low, and that of an oxide of Al and Ti 1.5 eV too high. So a change in the barrier for electrons between insulators was no better than predicting none.", "caveats": ["By our own rule, a cell is partly crystallised if its cations' strongest Bragg peak is over half a perfect crystal's. Glassy ones have 0.15 to 0.4 of it, and some lie between.", "The hybrid's gaps of these glasses can miss those of real films by about 2 eV either way. Silica's is 9.9 eV against a measured 8.9 (Afanas'ev and Stesmans, 2000), and MgO's barriers on GaN are 2.3 eV for holes and 0.1 for electrons, against a measured 1.2 and 2.8 (Supardan and colleagues, 2019)."], "quench_ps": 13.8, "partly_crystallised": true, "density_g_cm3": 4.204, "optical_permittivity_zz": 3.944, "gap_ev": {"r2scan": 4.246, "hse06": 5.321, "dielectric_dependent_pbe0": 6.103, "dielectric_dependent_pbe0_with_vibrations": 5.775}, "cations": {"Sc": {"anions_around": 5.875, "median_bond_angstrom": 2.112}, "Y": {"anions_around": 6.375, "median_bond_angstrom": 2.278}}, "largest_force_left_ev_angstrom": 0.031, "structure_from_learned_potential": {"lattice_angstrom": [[11.124, 0.0, 0.0], [0.0, 11.124, 0.0], [0.0, 0.0, 11.124]], "sites_fractional": [["O", 0.1679, 0.1476, 0.5623], ["Sc", 0.2919, 0.2938, 0.0029], ["Sc", 0.4351, 0.8121, 0.1838], ["Sc", 0.9142, 0.6648, 0.2434], ["O", 0.1733, 0.3863, 0.715], ["O", 0.2182, 0.6385, 0.397], ["O", 0.9425, 0.6418, 0.5461], ["Sc", 0.7137, 0.6797, 0.961], ["Sc", 0.3634, 0.0744, 0.1626], ["Y", 0.574, 0.5638, 0.3188], ["O", 0.6921, 0.2098, 0.1846], ["O", 0.3455, 0.4558, 0.9402], ["Sc", 0.2802, 0.2303, 0.6792], ["Y", 0.0073, 0.56, 0.7106], ["O", 0.864, 0.6442, 0.0676], ["O", 0.3706, 0.2146, 0.8368], ["O", 0.0491, 0.5512, 0.2027], ["O", 0.4546, 0.2116, 0.0553], ["Sc", 0.5516, 0.1914, 0.8775], ["O", 0.5326, 0.4873, 0.1364], ["Y", 0.8017, 0.0153, 0.7988], ["Sc", 0.7514, 0.4442, 0.8083], ["O", 0.9715, 0.9162, 0.8182], ["O", 0.1102, 0.622, 0.881], ["O", 0.1047, 0.3416, 0.0071], ["Y", 0.0146, 0.2841, 0.5284], ["O", 0.2106, 0.8894, 0.8304], ["Y", 0.0767, 0.2273, 0.2105], ["O", 0.7516, 0.8475, 0.9217], ["Sc", 0.2706, 0.531, 0.7983], ["O", 0.5645, 0.7417, 0.0461], ["O", 0.6701, 0.4503, 0.6423], ["Y", 0.099, 0.0019, 0.6797], ["O", 0.7305, 0.9119, 0.3762], ["O", 0.5031, 0.9925, 0.8474], ["O", 0.1529, 0.133, 0.8135], ["O", 0.0053, 0.7964, 0.3342], ["Sc", 0.2501, 0.7721, 0.9723], ["O", 0.636, 0.6388, 0.5128], ["O", 0.7144, 0.9443, 0.63], ["O", 0.1839, 0.6389, 0.6362], ["Y", 0.5888, 0.2933, 0.5448], ["Sc", 0.974, 0.4592, 0.0635], ["O", 0.6313, 0.3774, 0.3578], ["Y", 0.3109, 0.0252, 0.4623], ["O", 0.6612, 0.325, 0.9177], ["Sc", 0.7869, 0.2368, 0.0216], ["O", 0.3888, 0.4686, 0.3722], ["O", 0.1691, 0.3807, 0.437], ["Sc", 0.465, 0.5813, 0.9951], ["O", 0.9127, 0.144, 0.9197], ["O", 0.3542, 0.9112, 0.0248], ["Y", 0.6132, 0.055, 0.3107], ["O", 0.0909, 0.8365, 0.0568], ["O", 0.3304, 0.6694, 0.1113], ["O", 0.3424, 0.0107, 0.6703], ["O", 0.9314, 0.1065, 0.648], ["O", 0.3914, 0.2517, 0.5349], ["O", 0.0119, 0.0573, 0.1534], ["Sc", 0.8012, 0.2911, 0.3232], ["O", 0.6014, 0.1655, 0.7004], ["O", 0.8771, 0.3967, 0.4445], ["O", 0.2664, 0.3406, 0.1889], ["O", 0.2321, 0.1148, 0.0414], ["O", 0.5315, 0.9715, 0.1561], ["Sc", 0.5919, 0.9279, 0.9897], ["Sc", 0.5551, 0.6068, 0.6749], ["Sc", 0.797, 0.5429, 0.4987], ["Y", 0.243, 0.536, 0.2315], ["O", 0.6857, 0.0865, 0.9559], ["Sc", 0.2753, 0.5118, 0.5137], ["Y", 0.8364, 0.0304, 0.4892], ["O", 0.5161, 0.7525, 0.3289], ["Sc", 0.6087, 0.8177, 0.4743], ["O", 0.7117, 0.1689, 0.446], ["Sc", 0.5373, 0.996, 0.6607], ["O", 0.177, 0.8799, 0.5351], ["O", 0.3591, 0.6842, 0.8512], ["Sc", 0.0931, 0.726, 0.481], ["Y", 0.314, 0.7953, 0.6845], ["O", 0.6064, 0.5738, 0.8578], ["Sc", 0.3154, 0.29, 0.3651], ["O", 0.3124, 0.9197, 0.273], ["O", 0.9192, 0.3886, 0.6935], ["O", 0.5034, 0.7914, 0.6415], ["O", 0.455, 0.182, 0.2948], ["O", 0.9492, 0.175, 0.3764], ["O", 0.8772, 0.389, 0.9319], ["Y", 0.1161, 0.9215, 0.2384], ["O", 0.8474, 0.6167, 0.8187], ["O", 0.9025, 0.3278, 0.1654], ["O", 0.5058, 0.9838, 0.4742], ["Sc", 0.3251, 0.0317, 0.8738], ["Y", 0.0634, 0.026, 0.9699], ["Sc", 0.5417, 0.3089, 0.185], ["O", 0.22, 0.1272, 0.3098], ["Y", 0.0185, 0.2853, 0.8328], ["O", 0.7769, 0.5977, 0.324], ["O", 0.3982, 0.5262, 0.654], ["Y", 0.9635, 0.7504, 0.9239]]}, "structure_after_r2scan": {"lattice_angstrom": [[11.146, 0.093, 0.419], [0.093, 11.107, -0.037], [0.419, -0.037, 11.062]], "sites_fractional": [["O", 0.1816, 0.1536, 0.5491], ["Sc", 0.2849, 0.2926, 0.0094], ["Sc", 0.4364, 0.8055, 0.1879], ["Sc", 0.9312, 0.6877, 0.2346], ["O", 0.1809, 0.3855, 0.735], ["O", 0.2426, 0.6279, 0.3902], ["O", 0.9618, 0.6309, 0.5455], ["Sc", 0.7233, 0.685, 0.9547], ["Sc", 0.3588, 0.0743, 0.1622], ["Y", 0.61, 0.5741, 0.3009], ["O", 0.6735, 0.2194, 0.1897], ["O", 0.3449, 0.4576, 0.9565], ["Sc", 0.2829, 0.2281, 0.682], ["Y", 0.0277, 0.5464, 0.7036], ["O", 0.8663, 0.6574, 0.0665], ["O", 0.3611, 0.2163, 0.8456], ["O", 0.0535, 0.5603, 0.1955], ["O", 0.4456, 0.2187, 0.0669], ["Sc", 0.5433, 0.1957, 0.8788], ["O", 0.5437, 0.4872, 0.1341], ["Y", 0.8031, 0.014, 0.7976], ["Sc", 0.7605, 0.4464, 0.805], ["O", 0.974, 0.9158, 0.8175], ["O", 0.123, 0.6171, 0.8733], ["O", 0.0968, 0.341, 0.0156], ["Y", 0.0023, 0.2755, 0.5293], ["O", 0.212, 0.8855, 0.8349], ["Y", 0.0629, 0.2204, 0.2035], ["O", 0.7427, 0.8522, 0.9098], ["Sc", 0.2817, 0.5248, 0.8047], ["O", 0.5673, 0.7393, 0.049], ["O", 0.6839, 0.4633, 0.6421], ["Y", 0.1021, 0.003, 0.6751], ["O", 0.7318, 0.9136, 0.3658], ["O", 0.4999, 0.0015, 0.8428], ["O", 0.1466, 0.1305, 0.8125], ["O", 0.0184, 0.8019, 0.3454], ["Sc", 0.2588, 0.7713, 0.977], ["O", 0.6469, 0.6432, 0.5052], ["O", 0.7123, 0.9555, 0.6319], ["O", 0.201, 0.6299, 0.6296], ["Y", 0.5802, 0.3175, 0.5517], ["Sc", 0.962, 0.4612, 0.0758], ["O", 0.6256, 0.3896, 0.362], ["Y", 0.3135, 0.0115, 0.4524], ["O", 0.6624, 0.3228, 0.9011], ["Sc", 0.7698, 0.2412, 0.0207], ["O", 0.385, 0.4331, 0.3414], ["O", 0.1571, 0.3905, 0.4596], ["Sc", 0.4741, 0.579, 0.9958], ["O", 0.9057, 0.1449, 0.9232], ["O", 0.3617, 0.9093, 0.022], ["Y", 0.61, 0.0579, 0.3049], ["O", 0.0893, 0.8299, 0.0605], ["O", 0.3345, 0.67, 0.1114], ["O", 0.3391, 0.0211, 0.6697], ["O", 0.9339, 0.0971, 0.6358], ["O", 0.38, 0.3013, 0.5431], ["O", 0.996, 0.0498, 0.154], ["Sc", 0.7896, 0.2909, 0.3278], ["O", 0.5759, 0.1808, 0.6932], ["O", 0.8639, 0.3887, 0.4529], ["O", 0.2427, 0.325, 0.1979], ["O", 0.2235, 0.1067, 0.0428], ["O", 0.526, 0.9703, 0.1573], ["Sc", 0.58, 0.928, 0.9835], ["Sc", 0.5637, 0.6141, 0.677], ["Sc", 0.8101, 0.5499, 0.4985], ["Y", 0.2453, 0.5258, 0.2251], ["O", 0.6743, 0.0896, 0.9534], ["Sc", 0.2986, 0.4956, 0.509], ["Y", 0.8292, 0.0311, 0.4807], ["O", 0.5195, 0.7475, 0.3288], ["Sc", 0.6065, 0.8181, 0.4674], ["O", 0.6967, 0.1703, 0.4459], ["Sc", 0.5348, 0.0069, 0.6564], ["O", 0.1895, 0.8701, 0.5416], ["O", 0.37, 0.6801, 0.8488], ["Sc", 0.1122, 0.7172, 0.4769], ["Y", 0.3161, 0.7874, 0.683], ["O", 0.6172, 0.5789, 0.8574], ["Sc", 0.2824, 0.2738, 0.3783], ["O", 0.309, 0.912, 0.2748], ["O", 0.926, 0.3796, 0.6997], ["O", 0.5067, 0.7955, 0.6395], ["O", 0.4325, 0.1663, 0.3117], ["O", 0.9401, 0.1743, 0.3741], ["O", 0.87, 0.3968, 0.9431], ["Y", 0.1169, 0.9292, 0.2369], ["O", 0.8638, 0.6167, 0.8171], ["O", 0.8915, 0.3269, 0.1712], ["O", 0.5049, 0.9801, 0.4708], ["Sc", 0.3198, 0.0313, 0.8723], ["Y", 0.0538, 0.021, 0.9694], ["Sc", 0.5148, 0.3216, 0.2133], ["O", 0.2003, 0.1121, 0.3048], ["Y", 0.0202, 0.2883, 0.8452], ["O", 0.8027, 0.599, 0.3176], ["O", 0.4169, 0.5253, 0.6491], ["Y", 0.9792, 0.7445, 0.917]]}, "run_times": ["r²SCAN and HSE06 on the channel's crystal in our DFT code (4 atoms): 11 s on 16 vCPUs (Intel Xeon).", "melt, quench and vibrations of the glass with PET-MAD, 6 runs (100 atoms): 2,386 to 2,491 s each on 4 vCPUs (AMD EPYC).", "r²SCAN relaxation of the glass in our DFT code, 6 runs (100 atoms): 140 to 402 s each on 16 vCPUs (AMD EPYC, Intel Xeon).", "levels of the glass in our DFT code, once with HSE06 and twice with dielectric-dependent PBE0, 6 runs (100 atoms): 221 to 456 s each on 16 vCPUs (AMD EPYC, Intel Xeon).", "melt and quench of the insulator on the channel with PET-MAD, 10 runs (282 atoms): 940 to 3,531 s each on 16 vCPUs (AMD EPYC, Intel Xeon).", "r²SCAN relaxation of the stack in our DFT code, 10 runs (372 atoms): 369 to 1,076 s each on 16 vCPUs (AMD EPYC, Intel Xeon)."]}